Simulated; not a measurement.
{"formula": "VWMoCr", "space_group": "F-43m", "property": "Bader charges", "method": {"name": "r²SCAN, with Bader's analysis of the density", "program": "our DFT code", "known_error": "In our tests on over 100 crystals, our DFT code's and VASP's mean charges of an element differed by 0.01 e in the median, and by about 0.3 e at most, in perchlorates, where our DFT code's match a calculation with all the electrons."}, "notes": ["A Bader charge is not an oxidation state: in a salt it's usually smaller, and in an alloy it also counts how the atoms share the space.", "Our own script averages the atoms' charges, and gives any maximum of the density on a bond between two like atoms of a non-metal or metalloid to those atoms.", "Electrons between the atoms, as in an electride, count as an atom's unless the density has a maximum there.", "The values leave out spin–orbit coupling.", "The remaining notes are on the crystal's structure and ground state.", "r²SCAN puts the magnetic metals Cr, Fe and Co too low in energy beside many of their compounds, so one that has been made can seem unstable, most of all where that element is among its competing phases.", "r²SCAN can give a metal moments that are too large, or that the real one lacks, and can choose the wrong order."], "values": {"mean_charges_e": {"V": 0.78, "W": -0.53, "Mo": -0.38, "Cr": 0.13}, "mean_basin_volumes_Å3": {"V": 10.5, "W": 18.0, "Mo": 16.4, "Cr": 12.1}}, "structure": {"cell": {"a": 6.106}, "sites": [["V", "4a", 0, 0, 0], ["W", "4b", 0.5, 0.5, 0.5], ["Mo", "4c", 0.25, 0.25, 0.25], ["Cr", "4d", 0.75, 0.75, 0.75]], "relaxed_in": "r²SCAN", "starting_structure": "a calculated one from the Alexandria database"}, "ground_state": {"method": "r²SCAN", "program": "our DFT code", "energy_above_hull_meV_per_atom": 96, "magnetic_order": "ferrimagnetic"}, "run_times": {"this_property": ["Our DFT code, r²SCAN single point with Bader charges (4 atoms, 16×16×16 k-mesh, spin-polarised): 87 s on 4 vCPUs (AMD EPYC)."]}}